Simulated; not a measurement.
{"formula": "AgCdInS3", "space_group": "Cm", "property": "core-level binding energy in X-ray photoemission", "of": {"line": "Cd 3d5/2"}, "method": {"name": "HSE06 without the valence electrons' spin–orbit coupling, with a core electron taken out of one atom in a supercell of 36 atoms, and the valence electrons relaxed (ΔSCF)", "program": "dft", "known_error": "In our tests without moments, this calculation in HSE06 put 15 measured lines of elements past Ti too low by 0.4 to 2.8 eV, so only differences between one element's crystals should be set against measurements."}, "notes": ["The hole leaves the supercell charged. The DFT code adds 0.33 eV for its periodic images, with the electrons' permittivity of 6.3 to 6.4 that it gives in r²SCAN.", "Counted from the valence band's top, an energy tells as much of that top as of the atom's charge, and a spectrum that is counted from the Fermi level would lie higher.", "The energies are the calculation's own, with no measured line to set their scale. In the supercell, the DFT code's search for a lower state of the electrons was off. Satellites, vibrations and surfaces are left out.", "The remaining notes are on the crystal's structure and ground state.", "r²SCAN+rVV10 puts Cu's and Ag's filled d levels too high, so such a compound's gap is typically 0.6 to 1.1 eV too narrow, and can close."], "structure": {"cell": {"a": 13.647, "b": 4.076, "c": 5.87, "beta": 115.59}, "sites": [["Ag", "2a", 0, 0, 0], ["Cd", "2a", 0.3358, 0, 0.3373], ["In", "2a", 0.6627, 0, 0.6511], ["S", "2a", 0.167, 0, 0.9073], ["S", "2a", 0.5004, 0, 0.2547], ["S", "2a", 0.829, 0, 0.5848]], "relaxed_in": "r²SCAN+rVV10", "starting_structure": "a calculated one, made by putting other elements into a structure from the Materials Project or the Crystallography Open Database and relaxing it with the learned potential PET-OMat"}, "values": {"binding_energy_from_the_valence_band_top_eV": 402.09, "counted_from": "the valence band's top"}, "ground_state": {"method": "r²SCAN+rVV10", "program": "dft", "energy_above_hull_meV_per_atom": 20, "magnetic_order": "none"}, "notes_on_the_results": {"notes": ["The same calculation in plain r²SCAN gives 404.81 eV. Part of that difference is the core's own, and alike in all of the element's crystals."]}, "run_times": {"this_property": ["HSE06 single point (6 atoms, 60 k-points): 18 s on 16 vCPUs (AMD EPYC).", "r²SCAN DFPT permittivity and Born charges with their ground state (6 atoms, 243 k-points, further k-points of its own for the field's response): 45 s on 16 vCPUs (AMD EPYC).", "pydefect, image-charge correction: 2 s on 4 vCPUs (AMD EPYC).", "HSE06 ΔSCF core-level binding energy from a ground state and a spin-polarised core-hole run (36 atoms, 9 k-points): 27 min on 16 vCPUs (AMD EPYC).", "r²SCAN+rVV10 single point (6 atoms, 54 k-points): 8 s on 4 vCPUs (AMD EPYC).", "r²SCAN single point (6 atoms, 54 k-points): 9 s on 4 vCPUs (AMD EPYC).", "r²SCAN ΔSCF core-level binding energy from a ground state and a spin-polarised core-hole run (36 atoms, 9 k-points): 57 s on 16 vCPUs (AMD EPYC).", "Together these used 7.8 vCPU-hours."]}}